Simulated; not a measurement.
{"series": "Responses to fields and strains: Fluorite oxides with 2 V on cation sites and 2 N on anion sites, in a cell of 32 formula units, stress-free", "what_changes": "the host", "about": "These values are gathered from the members' own records, and the series may have further members that aren't given here. A pair of members is compared in the methods that have both. The methods disagree on it if two put it in opposite orders, each by more than any stated margin, and it's otherwise too close to tell if one is within that margin. Signs are counted likewise. A percentage is null where the mean size is within the margin. Agreement between methods doesn't show that they're right.", "quantities": [{"quantity": "the polar phase's mean static permittivity", "methods_and_checks": ["DFT, for one domain at 0 K, from structures that the learned potential PET-MAD proposed. Each functional has its own relaxations. Against measurements, the static permittivity of stress-free cells in r²SCAN+rVV10 had errors of −31 to +145% (8 values) in HfO2 and its alloys and −11 to +27% (6 values) in ZrO2 and its alloys."], "members": [{"member": "Hf0.5Zr0.5O2", "r²SCAN+rVV10": 24.8, "r²SCAN": 25.7, "PBEsol": 26.4, "LDA": 27.5, "HSE06": 24.4}, {"member": "HfO2", "r²SCAN+rVV10": 23.0, "r²SCAN": 23.7, "PBEsol": 24.9, "LDA": 23.3, "HSE06": 22.6}, {"member": "ZrO2", "r²SCAN+rVV10": 26.9, "r²SCAN": 27.9, "PBEsol": 28.5, "LDA": 27.5, "HSE06": 26.4}], "agreement": {"margin": 0.3, "all methods": {"on_each_member's_sign": {"agree": 3, "disagree": 0}, "on_each_pair's_order": {"agree": 2, "disagree": 0, "too_close_to_tell": 1}}, "r²SCAN against r²SCAN+rVV10": {"on_each_member's_sign": {"agree": 3, "disagree": 0}, "on_each_pair's_order": {"agree": 3, "disagree": 0}, "mean_difference": 0.867, "mean_absolute_difference_as_percent_of_the_mean_size": 3.5, "mean_absolute_difference_in_changes_between_members_as_percent_of_their_mean_size": 7.7}, "PBEsol against r²SCAN+rVV10": {"on_each_member's_sign": {"agree": 3, "disagree": 0}, "on_each_pair's_order": {"agree": 3, "disagree": 0}, "mean_difference": 1.7, "mean_absolute_difference_as_percent_of_the_mean_size": 6.8, "mean_absolute_difference_in_changes_between_members_as_percent_of_their_mean_size": 7.7}, "LDA against r²SCAN+rVV10": {"on_each_member's_sign": {"agree": 3, "disagree": 0}, "on_each_pair's_order": {"agree": 2, "disagree": 0, "too_close_to_tell": 1}, "mean_difference": 1.2, "mean_absolute_difference_as_percent_of_the_mean_size": 4.8, "mean_absolute_difference_in_changes_between_members_as_percent_of_their_mean_size": 61.5}, "HSE06 against r²SCAN+rVV10": {"on_each_member's_sign": {"agree": 3, "disagree": 0}, "on_each_pair's_order": {"agree": 3, "disagree": 0}, "mean_difference": -0.433, "mean_absolute_difference_as_percent_of_the_mean_size": 1.7, "mean_absolute_difference_in_changes_between_members_as_percent_of_their_mean_size": 2.6}}}, {"quantity": "the polar phase's e33, in C/m²", "methods_and_checks": ["DFT, for one domain at 0 K, from structures that the learned potential PET-MAD proposed. Each functional has its own relaxations. Signs are for an axis along the polarisation, as counted from the fluorite structure. This quantity wasn't checked against measurements in HfO2 or ZrO2."], "members": [{"member": "Hf0.5Zr0.5O2", "r²SCAN+rVV10": -1.69, "r²SCAN": -1.56, "PBEsol": -1.66, "LDA": -3.21, "HSE06": -1.48}, {"member": "HfO2", "r²SCAN+rVV10": -1.71, "r²SCAN": -1.49, "PBEsol": -1.78, "LDA": -1.92, "HSE06": -1.43}, {"member": "ZrO2", "r²SCAN+rVV10": -1.77, "r²SCAN": -1.59, "PBEsol": -1.71, "LDA": -2.49, "HSE06": -1.46}], "agreement": {"margin": 0.015, "all methods": {"on_each_member's_sign": {"agree": 3, "disagree": 0}, "on_each_pair's_order": {"agree": 0, "disagree": 3}}, "r²SCAN against r²SCAN+rVV10": {"on_each_member's_sign": {"agree": 3, "disagree": 0}, "on_each_pair's_order": {"agree": 2, "disagree": 1}, "mean_difference": 0.177, "mean_absolute_difference_as_percent_of_the_mean_size": 10.3, "mean_absolute_difference_in_changes_between_members_as_percent_of_their_mean_size": 112.5}, "PBEsol against r²SCAN+rVV10": {"on_each_member's_sign": {"agree": 3, "disagree": 0}, "on_each_pair's_order": {"agree": 2, "disagree": 1}, "mean_difference": 0.00667, "mean_absolute_difference_as_percent_of_the_mean_size": 3.1, "mean_absolute_difference_in_changes_between_members_as_percent_of_their_mean_size": 162.5}, "LDA against r²SCAN+rVV10": {"on_each_member's_sign": {"agree": 3, "disagree": 0}, "on_each_pair's_order": {"agree": 1, "disagree": 2}, "mean_difference": -0.817, "mean_absolute_difference_as_percent_of_the_mean_size": 47.4, "mean_absolute_difference_in_changes_between_members_as_percent_of_their_mean_size": 1637.5}, "HSE06 against r²SCAN+rVV10": {"on_each_member's_sign": {"agree": 3, "disagree": 0}, "on_each_pair's_order": {"agree": 1, "disagree": 2}, "mean_difference": 0.267, "mean_absolute_difference_as_percent_of_the_mean_size": 15.5, "mean_absolute_difference_in_changes_between_members_as_percent_of_their_mean_size": 125.0}}}, {"quantity": "the polar phase's d33 with its plane clamped, in pm/V", "methods_and_checks": ["DFT, for one domain at 0 K, from structures that the learned potential PET-MAD proposed. Each functional has its own relaxations. Signs are for an axis along the polarisation, as counted from the fluorite structure. This quantity wasn't checked against measurements in HfO2 or ZrO2."], "members": [{"member": "Hf0.5Zr0.5O2", "r²SCAN+rVV10": -4.51, "r²SCAN": -4.11, "PBEsol": -4.64, "LDA": -10.46, "HSE06": -3.82}, {"member": "HfO2", "r²SCAN+rVV10": -4.51, "r²SCAN": -3.83, "PBEsol": -5.02, "LDA": -5.07, "HSE06": -3.64}, {"member": "ZrO2", "r²SCAN+rVV10": -4.85, "r²SCAN": -4.3, "PBEsol": -4.89, "LDA": -7.71, "HSE06": -3.82}], "agreement": {"margin": 0.05, "all methods": {"on_each_member's_sign": {"agree": 3, "disagree": 0}, "on_each_pair's_order": {"agree": 0, "disagree": 3}}, "r²SCAN against r²SCAN+rVV10": {"on_each_member's_sign": {"agree": 3, "disagree": 0}, "on_each_pair's_order": {"agree": 2, "disagree": 0, "too_close_to_tell": 1}, "mean_difference": 0.543, "mean_absolute_difference_as_percent_of_the_mean_size": 11.8, "mean_absolute_difference_in_changes_between_members_as_percent_of_their_mean_size": 82.4}, "PBEsol against r²SCAN+rVV10": {"on_each_member's_sign": {"agree": 3, "disagree": 0}, "on_each_pair's_order": {"agree": 1, "disagree": 1, "too_close_to_tell": 1}, "mean_difference": -0.227, "mean_absolute_difference_as_percent_of_the_mean_size": 4.9, "mean_absolute_difference_in_changes_between_members_as_percent_of_their_mean_size": 138.2}, "LDA against r²SCAN+rVV10": {"on_each_member's_sign": {"agree": 3, "disagree": 0}, "on_each_pair's_order": {"agree": 1, "disagree": 1, "too_close_to_tell": 1}, "mean_difference": -3.12, "mean_absolute_difference_as_percent_of_the_mean_size": 67.6, "mean_absolute_difference_in_changes_between_members_as_percent_of_their_mean_size": 1585.3}, "HSE06 against r²SCAN+rVV10": {"on_each_member's_sign": {"agree": 3, "disagree": 0}, "on_each_pair's_order": {"agree": 1, "disagree": 0, "too_close_to_tell": 2}, "mean_difference": 0.863, "mean_absolute_difference_as_percent_of_the_mean_size": 18.7, "mean_absolute_difference_in_changes_between_members_as_percent_of_their_mean_size": 100.0}}}, {"quantity": "the tetragonal phase's mean static permittivity", "methods_and_checks": ["DFT, for one domain at 0 K, from structures that the learned potential PET-MAD proposed. Each functional has its own relaxations. Against measurements, the static permittivity of stress-free cells in r²SCAN+rVV10 had errors of −31 to +145% (8 values) in HfO2 and its alloys and −11 to +27% (6 values) in ZrO2 and its alloys."], "members": [{"member": "Hf0.5Zr0.5O2", "note": "In r²SCAN, PBEsol and HSE06 the tetragonal cell has distorted with the cell's own period, and only 63 to 70% of the Hf and Zr that could have eight bonds keep them. That can halve its permittivity. In r²SCAN+rVV10 the tetragonal cell would deform if it were wholly free, so its permittivity is only that of a held cell. The other methods weren't tested for that. The tetragonal phase's atoms moved further after its cell was relaxed, which leaves a stress of 0.7 GPa in r²SCAN.", "PBEsol": 60.2, "LDA": 51.8, "HSE06": 47.7}, {"member": "HfO2", "note": "In every method the tetragonal cell has distorted with the cell's own period, and only 50 to 73% of the Hf and Zr that could have eight bonds keep them. That can halve its permittivity.", "r²SCAN+rVV10": 146.5, "r²SCAN": 46.8, "PBEsol": 46.3, "LDA": 62.5, "HSE06": 41.1}, {"member": "ZrO2", "r²SCAN+rVV10": 44.9, "r²SCAN": 49.1, "PBEsol": 49.6, "LDA": 40.4, "HSE06": 48.6}]}, {"quantity": "the monoclinic phase's mean static permittivity", "methods_and_checks": ["DFT, for one domain at 0 K, from structures that the learned potential PET-MAD proposed. Each functional has its own relaxations. Against measurements, the static permittivity of stress-free cells in r²SCAN+rVV10 had errors of −31 to +145% (8 values) in HfO2 and its alloys and −11 to +27% (6 values) in ZrO2 and its alloys."], "members": [{"member": "Hf0.5Zr0.5O2", "r²SCAN+rVV10": 19.4, "r²SCAN": 19.8, "PBEsol": 20.4, "LDA": 19.4, "HSE06": 19.0}, {"member": "HfO2", "r²SCAN+rVV10": 18.3, "r²SCAN": 18.7, "PBEsol": 19.3, "LDA": 18.5, "HSE06": 17.9}, {"member": "ZrO2", "r²SCAN+rVV10": 20.6, "r²SCAN": 21.0, "PBEsol": 21.5, "LDA": 20.4, "HSE06": 20.1}], "agreement": {"margin": 0.2, "all methods": {"on_each_member's_sign": {"agree": 3, "disagree": 0}, "on_each_pair's_order": {"agree": 3, "disagree": 0}}, "r²SCAN against r²SCAN+rVV10": {"on_each_member's_sign": {"agree": 3, "disagree": 0}, "on_each_pair's_order": {"agree": 3, "disagree": 0}, "mean_difference": 0.4, "mean_absolute_difference_as_percent_of_the_mean_size": 2.1, "mean_absolute_difference_in_changes_between_members_as_percent_of_their_mean_size": 0.0}, "PBEsol against r²SCAN+rVV10": {"on_each_member's_sign": {"agree": 3, "disagree": 0}, "on_each_pair's_order": {"agree": 3, "disagree": 0}, "mean_difference": 0.967, "mean_absolute_difference_as_percent_of_the_mean_size": 5.0, "mean_absolute_difference_in_changes_between_members_as_percent_of_their_mean_size": 4.3}, "LDA against r²SCAN+rVV10": {"on_each_member's_sign": {"agree": 3, "disagree": 0}, "on_each_pair's_order": {"agree": 3, "disagree": 0}, "mean_difference": 0.0, "mean_absolute_difference_as_percent_of_the_mean_size": 0.7, "mean_absolute_difference_in_changes_between_members_as_percent_of_their_mean_size": 17.4}, "HSE06 against r²SCAN+rVV10": {"on_each_member's_sign": {"agree": 3, "disagree": 0}, "on_each_pair's_order": {"agree": 3, "disagree": 0}, "mean_difference": -0.433, "mean_absolute_difference_as_percent_of_the_mean_size": 2.2, "mean_absolute_difference_in_changes_between_members_as_percent_of_their_mean_size": 4.3}}}]}